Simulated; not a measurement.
{"formula": "Te", "space_group": "C2/m", "property": "orbital make-up of the electronic states", "method": {"name": "r²SCAN+rVV10, with Löwdin's projections of the states", "program": "our DFT code", "known_error": "In our tests on 61 crystals, our DFT code and VASP agreed within 0.05 eV on a centre and 1 point on a share nine times in ten, but another choice of orbitals often changes a share by 10 to 60% of itself, and typically moves a centre by 0.1 eV, or by 0.3 for an early metal's d and 0.7 for a metal's p."}, "notes": ["Our DFT code projects the states on free atoms' orbitals, made orthogonal by Löwdin's method, and our own script averages over energy, so counts and shares are approximate.", "A shell's centre is the mean energy of the middle 80% of its filled states, over all its element's atoms, and its marks are the means around their 10% and 90% points. Its count includes its share of the bonds, so a formally empty shell has one too.", "Energies are from the Fermi level, and states are counted down to −17 eV. A shell may have gaps between its marks, so its centre is a mean and needn't be a level. Weight in a distant band can pull a mark far out, and the centre too.", "Densities of states are of both spins, and are converged to about 5%, except beside narrow peaks and in dips. Those at the Fermi level are averaged over about 0.1 eV, so beside a steep edge they take in its tail.", "The rest of the states lies in shells that aren't named, such as most elements' outer s, or in no orbital, as between the atoms.", "These states are calculated without spin–orbit coupling, which would split Te 5p."], "caution": "Some of these results are doubtful; see the notes after them.", "values": {"filled_shells": {"Te 5s": {"electrons_per_atom": 1.9, "centre_eV": -11.58, "lower_mark_eV": -13.4, "upper_mark_eV": -6.7}, "Te 5p": {"electrons_per_atom": 4.0, "centre_eV": -3.35, "lower_mark_eV": -6.8, "upper_mark_eV": -0.9}}, "states_at_the_fermi_level_per_eV_per_atom": 0.16, "mean_states_per_eV_per_atom_in_ranges_from_the_fermi_level": {"−1.5 to 0 eV": 0.57, "−0.3 to 0 eV": 0.21, "0 to 0.3 eV": 0.14, "0 to 1.5 eV": 0.6}, "shares_at_the_fermi_level_percent": {"Te 5p": 92, "Te 5s": 5, "the rest": 3}, "states_at_the_fermi_level_per_eV_per_atom_of_its_element": {"Te 5s": 0.009, "Te 5p": 0.15}}, "structure": {"cell": {"a": 7.538, "b": 4.272, "c": 5.968, "beta": 90.81}, "sites": [["Te", "2a", 0, 0, 0], ["Te", "4i", 0.3119, 0, 0.3381]], "relaxed_in": "r²SCAN+rVV10", "starting_structure": "a calculated one from the Materials Project"}, "ground_state": {"method": "r²SCAN+rVV10", "program": "our DFT code", "energy_above_hull_meV_per_atom": 57, "magnetic_order": "none"}, "notes_on_the_results": {"notes": ["Averaged over about 0.1 eV, the curve that gives the ranges' means has 0.071 at its own Fermi level, so the figures at the Fermi level depend much on how the states are smeared and sampled.", "Within 1.5 eV of the Fermi level the density of states, per eV and atom and averaged over about 0.1 eV, is highest (0.83) at +0.60 eV. Within 1.5 eV of the Fermi level it is lowest (0.071) at the Fermi level.", "The remaining notes are on the crystal's structure and ground state.", "The crystal lies 57 meV per atom above another structure of this formula, a measured one (COD 9008580) in space group P3_221, whose strongest bonds, judged by their lengths, form chains.", "Spin–orbit coupling takes the ground state's density of states at the Fermi level from 0.16 to 0.20 per eV per atom."]}, "run_times": {"this_property": ["Our DFT code, r²SCAN+rVV10 single point with density of states (3 atoms, 600 k-points, 3,564-point k-mesh for the density of states): 16 s on 16 vCPUs (AMD EPYC)."]}}